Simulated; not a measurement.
{"series": "Ions by the loss of Cp from MoCp(CO)2X, in the gas", "what_changes": "the ligand X", "about": "These values are gathered from the members' own records, and the series may have further members that aren't given here. A pair of members is compared in the methods that have both. The methods disagree on it if two put it in opposite orders, each by more than any stated margin, and it's otherwise too close to tell if one is within that margin. Signs are counted likewise. A percentage is null where the mean size is within the margin. Agreement between methods doesn't show that they're right.", "quantities": [{"quantity": "the threshold at 0 K of dissociative attachment, with the electron on what is lost, in eV", "methods_and_checks": ["A threshold is the least energy that an electron has to bring for the parts at rest, with no barrier or resonance calculated, and a negative one means that the step gives out energy. Single points in PySCF, in a triple-zeta basis with diffuse functions (quadruple zeta for CCSD(T)), on ωB97X-D3(BJ) structures, with a shared spin–orbit shift and, unless the value is vertical, zero-point energy. A member may never have been made. Each ion has the lowest form that any start reached. Other isomers weren't searched for, and may lie lower. Thresholds of attachment aren't checked against measurements."], "members": [{"member": "e⁻ + MoCp(allyl)(CO)2 → Mo(allyl)(CO)2 + Cp⁻ (X = allyl, allyl)", "note": "The quartet of Mo(allyl)(CO)2 lies too close to its doublet to be sure of its spin.", "ωB97M-V": 3.08, "PBE0-D3(BJ)": 3.02, "r²SCAN-D4": 2.9, "B2GP-PLYP-D3(BJ)": 3.35}, {"member": "e⁻ + MoCpH(CO)2 → MoH(CO)2 + Cp⁻ (X = H)", "note": "The triplet of MoCpH(CO)2 lies too close to its singlet to be sure of its spin.", "ωB97M-V": 2.57, "PBE0-D3(BJ)": 2.51, "r²SCAN-D4": 2.4, "B2GP-PLYP-D3(BJ)": 2.72}, {"member": "e⁻ + MoCpCl(CO)2 → MoCl(CO)2 + Cp⁻ (X = Cl)", "note": "The methods disagree on the spin of MoCl(CO)2: the doublet is lower in B2GP-PLYP-D3(BJ), by up to 0.02 eV. The relaxed MoCl(CO)2 is taken as the quartet in every method. The triplet of MoCpCl(CO)2 lies too close to its singlet to be sure of its spin.", "ωB97M-V": 2.19, "PBE0-D3(BJ)": 2.18, "r²SCAN-D4": 2.19, "B2GP-PLYP-D3(BJ)": 2.61}], "agreement": {"margin": 0.05, "all methods": {"on_each_member's_sign": {"agree": 3, "disagree": 0}, "on_each_pair's_order": {"agree": 3, "disagree": 0}}, "PBE0-D3(BJ) against ωB97M-V": {"on_each_member's_sign": {"agree": 3, "disagree": 0}, "on_each_pair's_order": {"agree": 3, "disagree": 0}, "mean_difference": -0.0433, "mean_absolute_difference_as_percent_of_the_mean_size": 1.7, "mean_absolute_difference_in_changes_between_members_as_percent_of_their_mean_size": 5.6}, "r²SCAN-D4 against ωB97M-V": {"on_each_member's_sign": {"agree": 3, "disagree": 0}, "on_each_pair's_order": {"agree": 3, "disagree": 0}, "mean_difference": -0.117, "mean_absolute_difference_as_percent_of_the_mean_size": 4.5, "mean_absolute_difference_in_changes_between_members_as_percent_of_their_mean_size": 20.2}, "B2GP-PLYP-D3(BJ) against ωB97M-V": {"on_each_member's_sign": {"agree": 3, "disagree": 0}, "on_each_pair's_order": {"agree": 3, "disagree": 0}, "mean_difference": 0.28, "mean_absolute_difference_as_percent_of_the_mean_size": 10.7, "mean_absolute_difference_in_changes_between_members_as_percent_of_their_mean_size": 30.3}}}, {"quantity": "the threshold at 0 K of dissociative ionisation, in eV", "methods_and_checks": ["A threshold is the least energy that an electron has to bring for the parts at rest, with no barrier or resonance calculated, and a negative one means that the step gives out energy. Single points in PySCF, in a triple-zeta basis with diffuse functions (quadruple zeta for CCSD(T)), on ωB97X-D3(BJ) structures, with a shared spin–orbit shift and, unless the value is vertical, zero-point energy. A member may never have been made. Each ion has the lowest form that any start reached. Other isomers weren't searched for, and may lie lower. The check that follows covers only the members that are marked as within it. On 16 measured thresholds of dissociative ionisation (of halomethanes, three hydrides and three carbonyls), ωB97M-V is off by a mean of 0.25 eV (2.1%), which passes the limit of 3% that was set beforehand, as do its trends."], "members": [{"member": "e⁻ + MoCp(allyl)(CO)2 → Mo(allyl)(CO)2⁺ + Cp + 2 e⁻ (X = allyl, allyl)", "ωB97M-V": 11.46, "PBE0-D3(BJ)": 11.46, "r²SCAN-D4": 11.41, "B2GP-PLYP-D3(BJ)": 11.9}, {"member": "e⁻ + MoCpH(CO)2 → MoH(CO)2⁺ + Cp + 2 e⁻ (X = H)", "note": "The triplet of MoCpH(CO)2 lies too close to its singlet to be sure of its spin. The quintet of MoH(CO)2⁺ lies too close to its triplet to be sure of its spin.", "ωB97M-V": 11.63, "PBE0-D3(BJ)": 11.75, "r²SCAN-D4": 11.74, "B2GP-PLYP-D3(BJ)": 12.19}, {"member": "e⁻ + MoCpCl(CO)2 → MoCl(CO)2⁺ + Cp + 2 e⁻ (X = Cl)", "note": "The triplet of MoCpCl(CO)2 lies too close to its singlet to be sure of its spin. The quintet of MoCl(CO)2⁺ lies too close to its triplet to be sure of its spin.", "ωB97M-V": 11.77, "PBE0-D3(BJ)": 11.83, "r²SCAN-D4": 11.79, "B2GP-PLYP-D3(BJ)": 12.32}], "agreement": {"margin": 0.05, "all methods": {"on_each_member's_sign": {"agree": 3, "disagree": 0}, "on_each_pair's_order": {"agree": 2, "disagree": 0, "too_close_to_tell": 1}}, "PBE0-D3(BJ) against ωB97M-V": {"on_each_member's_sign": {"agree": 3, "disagree": 0}, "on_each_pair's_order": {"agree": 3, "disagree": 0}, "mean_difference": 0.06, "mean_absolute_difference_as_percent_of_the_mean_size": 0.5, "mean_absolute_difference_in_changes_between_members_as_percent_of_their_mean_size": 38.7}, "r²SCAN-D4 against ωB97M-V": {"on_each_member's_sign": {"agree": 3, "disagree": 0}, "on_each_pair's_order": {"agree": 2, "disagree": 0, "too_close_to_tell": 1}, "mean_difference": 0.0267, "mean_absolute_difference_as_percent_of_the_mean_size": 0.5, "mean_absolute_difference_in_changes_between_members_as_percent_of_their_mean_size": 51.6}, "B2GP-PLYP-D3(BJ) against ωB97M-V": {"on_each_member's_sign": {"agree": 3, "disagree": 0}, "on_each_pair's_order": {"agree": 3, "disagree": 0}, "mean_difference": 0.517, "mean_absolute_difference_as_percent_of_the_mean_size": 4.4, "mean_absolute_difference_in_changes_between_members_as_percent_of_their_mean_size": 38.7}}}, {"quantity": "the threshold at 0 K of dissociative attachment, with the electron on what remains, in eV", "methods_and_checks": ["A threshold is the least energy that an electron has to bring for the parts at rest, with no barrier or resonance calculated, and a negative one means that the step gives out energy. Single points in PySCF, in a triple-zeta basis with diffuse functions (quadruple zeta for CCSD(T)), on ωB97X-D3(BJ) structures, with a shared spin–orbit shift and, unless the value is vertical, zero-point energy. A member may never have been made. Each ion has the lowest form that any start reached. Other isomers weren't searched for, and may lie lower. Thresholds of attachment aren't checked against measurements."], "members": [{"member": "e⁻ + MoCp(allyl)(CO)2 → Mo(allyl)(CO)2⁻ + Cp (X = allyl, allyl)", "ωB97M-V": 3.2, "PBE0-D3(BJ)": 2.96, "r²SCAN-D4": 2.74, "B2GP-PLYP-D3(BJ)": 3.14}, {"member": "e⁻ + MoCpH(CO)2 → MoH(CO)2⁻ + Cp (X = H)", "note": "The methods disagree on the spin of MoH(CO)2⁻: the singlet is lower in B2GP-PLYP-D3(BJ), by up to 0.16 eV. The relaxed MoH(CO)2⁻ is taken as the triplet in every method. The triplet of MoCpH(CO)2 lies too close to its singlet to be sure of its spin.", "ωB97M-V": 2.83, "PBE0-D3(BJ)": 2.62, "r²SCAN-D4": 2.47, "B2GP-PLYP-D3(BJ)": 2.89}, {"member": "e⁻ + MoCpCl(CO)2 → MoCl(CO)2⁻ + Cp (X = Cl)", "note": "The triplet of MoCpCl(CO)2 lies too close to its singlet to be sure of its spin.", "ωB97M-V": 1.7, "PBE0-D3(BJ)": 1.46, "r²SCAN-D4": 1.34, "B2GP-PLYP-D3(BJ)": 1.75}], "agreement": {"margin": 0.05, "all methods": {"on_each_member's_sign": {"agree": 3, "disagree": 0}, "on_each_pair's_order": {"agree": 3, "disagree": 0}}, "PBE0-D3(BJ) against ωB97M-V": {"on_each_member's_sign": {"agree": 3, "disagree": 0}, "on_each_pair's_order": {"agree": 3, "disagree": 0}, "mean_difference": -0.23, "mean_absolute_difference_as_percent_of_the_mean_size": 8.9, "mean_absolute_difference_in_changes_between_members_as_percent_of_their_mean_size": 2.0}, "r²SCAN-D4 against ωB97M-V": {"on_each_member's_sign": {"agree": 3, "disagree": 0}, "on_each_pair's_order": {"agree": 3, "disagree": 0}, "mean_difference": -0.393, "mean_absolute_difference_as_percent_of_the_mean_size": 15.3, "mean_absolute_difference_in_changes_between_members_as_percent_of_their_mean_size": 6.7}, "B2GP-PLYP-D3(BJ) against ωB97M-V": {"on_each_member's_sign": {"agree": 3, "disagree": 0}, "on_each_pair's_order": {"agree": 3, "disagree": 0}, "mean_difference": 0.0167, "mean_absolute_difference_as_percent_of_the_mean_size": 2.2, "mean_absolute_difference_in_changes_between_members_as_percent_of_their_mean_size": 8.0}}}]}